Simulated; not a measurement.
{"property": "core-level binding energies and their shifts (XPS)", "surface": "bare Co(0001)", "species": "WF6 (tungsten hexafluoride), adsorbed whole. Its W is bonded to 1 Co of the surface; 4 of its F are each bonded to 1 Co of the surface; 1 of its F is bonded to 2 Co of the surface.", "structure_from": "r²SCAN+rVV10 in our DFT code relaxed it, after a search with a learned potential. It's the lowest structure found in which the adsorbate stays whole, and its reactions, which may lead lower, weren't searched for. In that functional it lies at -0.83 eV from the clean slab and the free adsorbate.", "series": ["Core levels after adsorption of compounds of W on bare Co(0001), changing the ligands", "Core levels after adsorption of the compounds MF6 on bare Co(0001), changing the central atom M", "Core levels after adsorption of WF6 on the close-packed faces of bare metals, changing the metal", "Core levels after adsorption of WF6 on the metals, nitrides and oxides that meet in selective deposition, changing the surface"], "slab": "The slab was cut from the bulk crystal, with 4 atomic layers. The lowest 2 are held at the bulk's places. Here its cell has 64 Co, W and 6 F in all, on 0.84 nm², which makes 1.19 of the added species per nm².", "definition": "A binding energy is the energy that takes one electron out of that atom's core shell, with the other electrons relaxed and the nuclei held, as in the main line of an X-ray photoelectron spectrum (XPS). It counts from the Fermi level. For a shift from a gas, the clean face's work function is added. A shift is this line less the other, so that a positive one is a higher binding energy. Its initial-state part is the change in the depth of the shell's Kohn–Sham level without a hole, and its final-state part is the rest, which is negative where the hole is better screened. Satellites, multiplets and vibrations are left out.", "method": "Plane-wave PAW DFT in VASP 6.6.1, in r²SCAN, RPBE and PBEsol, all on that one structure, with a cutoff of 450 eV, real-space projectors, Gaussian smearing of 0.15 eV, a shifted 3×3 mesh, and the Coulomb kernel cut off across the vacuum. The PAW files are Co, W_sv_GW and F. Each energy is the difference of two self-consistent total energies, with and without the hole (ΔSCF). The hole is spherical and has no spin, and the rest of the core is frozen. The runs are spin-polarised, with a free moment. The electron goes to the Fermi level. Our own classical correction, for a charge and its mirror image with the calculated dipole, takes out the repulsion of the hole's periodic images. Charges are Bader's, from critic2, and count the hole's own. They're only a rough guide to a shift, since a hole makes its atom's basin swell, and the border between two atoms of one element moves easily. So a species' gain of Bader electrons overstates what the hole draws from the slab, most of all where its atom is bonded to the surface. A bond here is a distance within about 0.4 Å of the sum of two covalent radii.", "scale": "The calculation gives only differences, so each functional is made to match one measured line of each element, which no shift depends on: W 4f7/2 at 31.4 eV from the Fermi level in tungsten (as given by the X-Ray Data Booklet); F 1s at 694.31 eV in HF gas (as given by Beach, 1985); Co 2p3/2 at 778.06 eV from the Fermi level in CoTe₂ (as given by Shelke et al., 2025).", "known_errors": "Our lab check was on faces of metals, clean and with atoms or small molecules. r²SCAN missed 19 measured shifts of the substrate's own top atoms by 0.07 eV on average, or 20% of their mean size (RPBE by 0.06 eV and PBEsol by 0.06 eV), and by 0.1 at most, and had the right sign in 15 of the 15 of 0.2 eV or more. It missed 34 binding energies by 0.20 eV on average, or 0.05% (RPBE by 0.26 eV and PBEsol by 0.27 eV), and by 0.7 at most. In a change of those from one species or surface to another it missed by 0.29 eV, or 23% of the changes' mean size. That met our own marks. It had no case like this one, with such a species on this sort of substrate, so these values' errors may be larger. A transition metal's own line in a compound is less sure: r²SCAN missed 6 measured shifts of Ti, Cr, Fe and Co between gases by 0.45 eV on average, or 18% (HSE06 by 0.30 eV). The scale of W and Co is set in a metallic crystal, and carries over to other materials less well. On such scales r²SCAN's binding energies of gases were off from measurements by -0.1 to +0.1 eV for Sn, -1.2 to -0.3 eV for Ti, -1.1 to -0.3 eV for Cr, +0.3 to +0.4 eV for Fe and +0.2 to +0.9 eV for Co (at most 0.3%), and no other element was tested. A distance between such a line and another element's has that error too, and shifts between like compounds should be surer. On the molecules by which we chose the PAW files, r²SCAN's shifts differed on average from those of all-electron PySCF, whose whole core relaxes, by 0.07 eV for W (1%; 4 molecules; 0.03 eV in the final-state part alone), 0.03 eV for F (3%; 8 molecules; 0.01 eV in the final-state part alone) and 0.04 eV for Co (5%; 2 molecules; 0.17 eV in the final-state part alone). In tests on Al, Cu or Ru, a line moved by 0.02 eV on average and 0.07 at most with the holes twice as far apart, at the same coverage (6 holes, in PBEsol); by 0.01 eV on average and 0.02 at most with a finer k-mesh (6 holes, in PBEsol); by 0.04 eV on average and 0.14 at most with a cutoff of 600 eV and exact projectors (6 holes, in r²SCAN). At the top of a tall species the holes' distance moved one by 0.11 eV. No thicker slab of a metal was tested. No shift of a surface species from a free molecule was checked against measurements, and such a one also has the error of the face's vacuum level. The lines are for this coverage, and include the field of the species in the other cells. In three PBEsol tests outside metals, a quarter of the coverage moved a line by 0.14 to 0.37 eV, or 14 to 27% of the species' change to the vacuum level. A line also depends on its structure: bonds 0.02 Å shorter moved one molecule's Hf 4f by 0.22 eV.", "doubts_on_the_structure": ["It counts as whole, but has 1 W–F bond stretched by over 18%, and so has gone part of the way to a reaction."], "substrate": {"about": "Its own lines are of a hole in a supercell of 36 atoms of the bulk crystal, at the slab's calculated lattice. The scales' crystals have lattices of their own, so even a pure metal's line can differ a little from the one that sets its scale.", "binding_energy_eV": {"Co 2p3/2": {"r²SCAN": 778.42, "RPBE": 778.29, "PBEsol": 778.35}}, "clean_face's_work_function_eV": {"r²SCAN": 5.01, "RPBE": 4.78, "PBEsol": 5.1}, "work_function_with_the_species_in_r²SCAN_eV": 5.89}, "lines": [{"line": "W 4f7/2", "atom": "W1", "which_is": "W in WF6, bonded to 6 F, and to Co of the surface", "atoms_like_it_with_itself": 1, "bond_lengths_ang": {"F": [1.87, 1.94, 1.94, 1.99, 1.99, 2.22], "surface Co": [2.34]}, "height_over_the_clean_face's_outermost_heavy_atom_ang": 2.1, "doubt": "The atom has a moment, so its measured line is split by the hole's spin, and this is only about the mean of those parts. ", "binding_energy_eV": {"r²SCAN": 33.8, "RPBE": 33.9, "PBEsol": 33.9}, "shifts": [{"from": "free WF6's W bonded to 6 F", "eV": {"r²SCAN": -7.05, "RPBE": -6.5, "PBEsol": -6.17}, "initial-state_part_in_r²SCAN_eV": -2.41, "final-state_part_in_r²SCAN_eV": -4.64}], "in_r²SCAN": {"bader_charge_without_and_with_the_hole_e": [2.6, 2.18], "species'_gain_of_bader_electrons_with_the_hole": 1.24, "moment_without_and_with_the_hole_muB": [-0.57, 0.67], "correction_for_the_hole's_images_already_included_eV": 0.0}}, {"line": "F 1s", "atom": "F2", "which_is": "F in WF6, bonded to W, and to 2 Co of the surface", "atoms_like_it_with_itself": 1, "bond_lengths_ang": {"W": [2.22], "surface Co": [2.11, 2.12]}, "height_over_the_clean_face's_outermost_heavy_atom_ang": 1.7, "binding_energy_eV": {"r²SCAN": 683.73, "RPBE": 683.64, "PBEsol": 683.76}, "shifts": [{"from": "free WF6's F bonded to W", "eV": {"r²SCAN": -4.65, "RPBE": -4.72, "PBEsol": -4.47}, "initial-state_part_in_r²SCAN_eV": -1.38, "final-state_part_in_r²SCAN_eV": -3.27}], "in_r²SCAN": {"bader_charge_without_and_with_the_hole_e": [-0.7, -0.06], "species'_gain_of_bader_electrons_with_the_hole": 0.55, "correction_for_the_hole's_images_already_included_eV": -0.01}}, {"line": "F 1s", "atom": "F3", "which_is": "F in WF6, bonded to W, and to Co of the surface", "atoms_like_it_with_itself": 2, "bond_lengths_ang": {"W": [1.99], "surface Co": [2.09]}, "height_over_the_clean_face's_outermost_heavy_atom_ang": 2.1, "binding_energy_eV": {"r²SCAN": 683.97, "RPBE": 684.0, "PBEsol": 684.11}, "shifts": [{"from": "free WF6's F bonded to W", "eV": {"r²SCAN": -4.41, "RPBE": -4.36, "PBEsol": -4.13}, "initial-state_part_in_r²SCAN_eV": -1.55, "final-state_part_in_r²SCAN_eV": -2.86}], "in_r²SCAN": {"bader_charge_without_and_with_the_hole_e": [-0.67, -0.03], "species'_gain_of_bader_electrons_with_the_hole": 0.67, "correction_for_the_hole's_images_already_included_eV": -0.01}}, {"line": "F 1s", "atom": "F4", "which_is": "F in WF6, bonded to W, and to Co of the surface", "atoms_like_it_with_itself": 2, "bond_lengths_ang": {"W": [1.94], "surface Co": [2.14]}, "height_over_the_clean_face's_outermost_heavy_atom_ang": 2.2, "binding_energy_eV": {"r²SCAN": 684.3, "RPBE": 684.31, "PBEsol": 684.4}, "shifts": [{"from": "free WF6's F bonded to W", "eV": {"r²SCAN": -4.08, "RPBE": -4.04, "PBEsol": -3.84}, "initial-state_part_in_r²SCAN_eV": -1.14, "final-state_part_in_r²SCAN_eV": -2.94}], "in_r²SCAN": {"bader_charge_without_and_with_the_hole_e": [-0.65, -0.02], "species'_gain_of_bader_electrons_with_the_hole": 0.69, "correction_for_the_hole's_images_already_included_eV": -0.01}}, {"line": "F 1s", "atom": "F5", "which_is": "F in WF6, bonded to W", "atoms_like_it_with_itself": 1, "bond_lengths_ang": {"W": [1.87]}, "height_over_the_clean_face's_outermost_heavy_atom_ang": 3.8, "binding_energy_eV": {"r²SCAN": 683.67, "RPBE": 683.8, "PBEsol": 683.86}, "shifts": [{"from": "free WF6's F bonded to W", "eV": {"r²SCAN": -4.71, "RPBE": -4.56, "PBEsol": -4.38}, "initial-state_part_in_r²SCAN_eV": -1.86, "final-state_part_in_r²SCAN_eV": -2.85}], "in_r²SCAN": {"bader_charge_without_and_with_the_hole_e": [-0.57, 0.03], "species'_gain_of_bader_electrons_with_the_hole": 0.91, "correction_for_the_hole's_images_already_included_eV": -0.12}}, {"line": "Co 2p3/2", "atom": "Co6", "which_is": "surface Co bonded to 9 Co, and to F of the species", "atoms_like_it_with_itself": 6, "bond_lengths_ang": {"Co": "2.43 to 2.52", "species F": [2.13]}, "height_over_the_clean_face's_outermost_heavy_atom_ang": 0.1, "doubt": "The atom has a moment, so its measured line is split by the hole's spin, and this is only about the mean of those parts.", "binding_energy_eV": {"r²SCAN": 778.31, "RPBE": 778.13, "PBEsol": 778.19}, "shifts": [{"from": "the substrate's own line", "eV": {"r²SCAN": -0.11, "RPBE": -0.16, "PBEsol": -0.16}, "initial-state_part_in_r²SCAN_eV": -0.16, "final-state_part_in_r²SCAN_eV": 0.05}], "in_r²SCAN": {"bader_charge_without_and_with_the_hole_e": [0.14, 0.02], "moment_without_and_with_the_hole_muB": [1.84, 0.53], "correction_for_the_hole's_images_already_included_eV": 0.0}}, {"line": "Co 2p3/2", "atom": "Co7", "which_is": "surface Co bonded to 9 Co, and to W of the species", "atoms_like_it_with_itself": 1, "bond_lengths_ang": {"Co": "2.28 to 2.53", "species W": [2.34]}, "height_over_the_clean_face's_outermost_heavy_atom_ang": -0.2, "doubt": "The atom has a moment, so its measured line is split by the hole's spin, and this is only about the mean of those parts.", "binding_energy_eV": {"r²SCAN": 778.47, "RPBE": 778.34, "PBEsol": 778.39}, "shifts": [{"from": "the substrate's own line", "eV": {"r²SCAN": 0.06, "RPBE": 0.05, "PBEsol": 0.03}, "initial-state_part_in_r²SCAN_eV": 0.07, "final-state_part_in_r²SCAN_eV": -0.01}], "in_r²SCAN": {"bader_charge_without_and_with_the_hole_e": [-0.2, -0.26], "moment_without_and_with_the_hole_muB": [1.47, 0.22], "correction_for_the_hole's_images_already_included_eV": 0.0}}], "agreement_of_the_functionals": {"shifts_whose_sign_they_agree_on": 6, "shifts_whose_sign_they_disagree_on": 0, "other_shifts_within_0.1_eV_of_zero_in_one_or_more": 1, "their_mean_span": "0.29 eV, or 8% of the shifts' mean size"}, "clean_face's_top_atoms'_binding_energies_in_r²SCAN_eV": ["Co bonded to 9 Co, 0.0 Å deep: 778.28", "Co bonded to 12 Co, 1.9 Å deep: 778.47"], "structure": {"about": "In Å, with z along the outward normal. The atoms with lines are numbered, and the rest of the species and the slab's nearest atoms follow.", "cell_ang": [[9.853, 0.0, 0.0], [-4.927, 8.533, 0.0], [0.0, 0.0, 20.0]], "atoms": ["W1 0.00 0.00 0.00", "F2 1.90 1.09 -0.37", "F3 1.52 -1.28 0.06", "F4 -0.77 -1.78 0.12", "F5 0.59 0.34 1.74", "Co6 -2.01 0.28 -2.01", "Co7 0.49 0.27 -2.27", "F -0.35 1.95 0.06", "F -1.93 0.22 0.12", "Co 1.74 -1.84 -1.94", "Co -0.72 2.42 -1.95", "Co 3.00 0.30 -1.99", "Co 1.76 2.44 -2.00", "Co -0.76 -1.89 -2.01", "Co 0.49 -1.19 -4.03", "Co -0.79 1.02 -4.02", "Co 1.75 1.01 -4.06", "Co -1.96 -1.13 -3.99", "Co -3.21 0.99 -4.01", "Co -4.45 0.27 -2.11", "Co -3.19 2.43 -2.11", "Co -3.23 -1.87 -2.12", "Co -5.62 2.44 -2.11", "Co -6.93 -1.13 -3.97", "Co -4.44 -5.43 -3.97", "Co 2.94 4.53 -2.11", "Co -4.41 4.54 -2.11", "Co -4.44 -1.14 -4.04", "Co -1.96 3.13 -4.00", "Co -5.67 -1.85 -2.11", "Co -4.43 -3.99 -2.11"]}, "run_times": ["the ground state of a slab in VASP, in PBEsol and then RPBE and then r²SCAN (71 atoms): 4,621 s on 16 vCPUs (AMD EPYC).", "a core hole of a slab in VASP, in PBEsol and then RPBE and then r²SCAN, 7 runs (71 atoms): 3,943 to 8,211 s each on 16 vCPUs (AMD EPYC, Intel Xeon)."]}